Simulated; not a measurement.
{"fragment": "SiH2", "formula": "SiH2", "covered_by": "PF3*, 3 in the cell, or 2.9 a nm²", "face": "δ-Ni₂Si(100)", "about": "Part of a network of reactions for the thermal atomic layer deposition of Ni2Si on itself. The slab was cut from the crystal at rev-vdW-DF2's lattice (a = 5.016, b = 3.715, c = 7.040 Å), and is 6.9 Å thick, with its lowest 44% of atoms held and Ni outermost. In rev-vdW-DF2 it had the lowest surface energy, by only 1 to 3%, of 57 endings of 9 low-index faces that aren't polar, each in its smallest cell, at chemical potentials midway between those of the film's equilibria with its two neighbouring solids. In rev-vdW-DF2's tests of this slab with Cl, CO and an adatom, a finer k-mesh than the energies' moved an energy of adsorption by up to 0.007 eV (0.5%), a wider cell (where the site was the same) by 0.009 eV (0.7%), and more held layers by 0.07 eV (5.0%), where the percentages are of those energies' mean size. The film is taken to be this form of the crystal, though it may grow in another, or be amorphous.", "method": "Plane-wave PAW DFT in our DFT code. rev-vdW-DF2 made the structures and vibrations, from starts that learned potentials proposed, and r²SCAN+rVV10, optB88-vdW and RPBE are single points on those structures. optB88-vdW is close kin to rev-vdW-DF2, so their agreement shows little. RPBE has no dispersion, so it binds large fragments too weakly, to the slab and to each other. A star marks what is adsorbed. Energies are electronic, with no zero-point energy unless they say so. PET-MAD ran with D3 dispersion. The slab is Ni48Si24, with its lowest 32 atoms held, in a cell of 1.05 nm² by 22.5 Å, with a dipole correction. Its k-mesh is 2×2 shifted for structures and 3×3 for energies, which are extrapolated from a Gaussian smearing of 0.2 eV. Each energy had a search for lower electronic states. rev-vdW-DF2's also tested for a magnet, and the other methods have spin only where it found one. In a bond or a structure the slab's atoms are marked (s) and the layer's (l), and z is from the slab's highest atom under the layer alone. Atoms count as bonded within 1.22 times the sum of their covalent radii plus 0.1 Å, and hollows of different stacking aren't told apart. Wavenumbers are with the slab held still, so by the reduced mass the stretch of a bond to one of its atoms is too low, by up to about half where that atom is much the lighter. The layer is held still too, so the stretch of a heavy atom's bond to one of its light atoms can be several times too low. The layer's copies are spectators, and whatever the equation names is added to them. Every structure has that same count, which stay whole on the slab but are arranged anew, and its energy is taken against the layer alone, as its own search arranged it, which needn't be the lowest way. What is added can squeeze the spectators into the rest of a small cell, which can cost more than on a wide face at this coverage. Only a metal atom that is added, bare or in a complex, may bond to spectators, and not if one of its ligands is their like. Any other bond to one counts as another species, and so as another step. Whether such a layer would form, or last at a process's temperature, isn't tested here.", "the_layer_alone_in_rev-vdW-DF2": {"copies_by_their_bonds": {"P to 1 Ni": 3}}, "known_errors": ["Against 9 binding energies of H, O and small molecules on Ru, Rh and Ir, derived from measurements, the mean absolute error was 0.33 eV (29% of the mean size) in rev-vdW-DF2, 0.49 (43%) in r²SCAN+rVV10, 0.33 (29%) in optB88-vdW and 0.29 (25%) in RPBE. In rev-vdW-DF2, all of them were too strong. RPBE's error is mostly that of NH₃ and two alkanes, which it binds too weakly or not at all. In rev-vdW-DF2, 7 differences between them of over 0.2 eV (0.61 on average) were 25% off, and 100% had the right sign. So rev-vdW-DF2 missed our pass mark (0.2 eV and 25%, with differences under 50% off and 85% right in sign). Trends between faces are barely tested. No measured case had a halogen, a precursor or a large ligand, or was on Mo or a compound.", "That check is of clean faces. Among spectators only two values were checked, water's binding among O on Ru and CO's barrier to burning among O on Rh (with 0.44 of a layer, against the measured 0.5), and the mean absolute error was 0.18 eV (20% of the mean size) in rev-vdW-DF2, 0.33 (37%) in r²SCAN+rVV10, 0.18 (21%) in optB88-vdW and 0.27 (30%) in RPBE. These are too few for a pass.", "A lower arrangement may exist. A fragment that is no step's reactant has seldom had such a start.", "Of 161 random states and tops on covered faces, a search twice as long from another seed found one lower by over 0.1 eV for 29 (18%), by 1.12 eV at most, and only a higher one for 25. It found one for 1 of the 2 that had none.", "In 14 random cases with no spin in the narrower cells, VASP's r²SCAN+rVV10 gave the saddles' heights over their two ends within 0.008 eV of this program's on average (1.0% of their mean size), and 0.04 eV at worst."], "search": "The learned potential PET-MAD relaxed 64 starts, and then 32 changes to the lowest. Some were set aside, as it broke up (8 starts); it bonded to a spectator (3 starts); a spectator broke up (2 starts). Another learned potential relaxed the lowest again. DFT relaxed 5 of the proposed structures.", "reaction": "SiH4(g) → SiH2* + H2(g)", "its_energy_eV": {"covered": {"rev-vdW-DF2": -1.03, "r²SCAN+rVV10": -1.17, "optB88-vdW": -0.88, "RPBE": -0.47, "range": "0.70 eV, 79% of their mean size (0.29 eV without RPBE)", "signs": "agree"}, "clean": {"rev-vdW-DF2": -1.23, "r²SCAN+rVV10": -1.43, "optB88-vdW": -1.03, "RPBE": -0.76}}, "rise_from_the_clean_face_eV": {"rev-vdW-DF2": 0.2, "r²SCAN+rVV10": 0.26, "optB88-vdW": 0.15, "RPBE": 0.29, "range": "0.14 eV, 62% of their mean size (0.11 eV without RPBE)", "signs": "agree"}, "in_rev-vdW-DF2": {"bonded": "Si to 3 Ni and 2 Si; H to 1 Ni", "bonded_on_the_clean_face": "Si to 3 Ni and 2 Si; H to 1 Ni", "bonds_to_the_slab_Å": {"Si1–Ni(s)": [2.25, 2.26, 2.43], "Si1–Si(s)": [2.82, 2.93], "H2–Ni(s)": [1.63]}, "own_bonds_Å": {"Si1–H2": 1.67, "Si1–H3": 1.5}, "bader_charge_e": 0.24, "bader_charges_e": {"Si1": 1.34, "H2": -0.49, "H3": -0.61}, "work_function_eV": {"the_layer_alone": 5.45, "with_it": 5.37}, "wavenumbers_cm-1": "139 258 281 432 495 660 1105 1486 2100", "to_the_nearest_spectators_Å": ["H2–F(l) 3.18", "Si1–F(l) 3.66", "Si1–F(l) 4.40"], "structure_Å": "Si1 0.00 0.00 0.98; H2 1.58 -0.12 1.51; H3 -0.73 -0.93 1.90; Ni(s) -0.08 -0.02 -1.46; Si(s) 0.44 -2.20 -0.74; Si(s) -2.32 0.40 -0.76; Ni(s) 1.95 -0.53 -0.03; Ni(s) -0.74 1.88 -0.03; F(l) 4.28 -1.37 2.62; F(l) 0.21 3.22 2.71; F(l) -2.96 2.82 2.59"}, "run_times": ["a search for a fragment's layers with the learned potential PET-MAD (120 atoms): 4,139 s on 16 vCPUs (AMD EPYC).", "anneals by molecular dynamics, and relaxations with a learned potential, and not DFT (84 atoms): 119 s on one shared H100.", "relaxations with a learned potential, and not DFT, 2 runs (84 to 87 atoms): 1 s each on one shared H100.", "rev-vdW-DF2 relaxation of a slab in our DFT code, 10 runs (84 to 87 atoms): 54 to 243 s each on 16 vCPUs (AMD EPYC, Intel Xeon).", "rev-vdW-DF2 single point on a slab in our DFT code, with a search for lower electronic states, 3 runs (84 to 87 atoms): 38 to 556 s each on 16 vCPUs (AMD EPYC, Intel Xeon).", "a search for a fragment's poses with the learned potential PET-MAD (75 atoms): 147 s on 16 vCPUs (AMD EPYC).", "a search for a fragment's poses among spectators with the learned potential PET-MAD (87 atoms): 247 s on 16 vCPUs (AMD EPYC).", "r²SCAN+rVV10 single point on a slab in our DFT code, with a search for lower electronic states, 2 runs (84 to 87 atoms): 178 to 204 s each on 16 vCPUs (AMD EPYC, Intel Xeon).", "optB88-vdW single point on a slab in our DFT code, with a search for lower electronic states, 2 runs (84 to 87 atoms): 66 to 139 s each on 16 vCPUs (AMD EPYC, Intel Xeon).", "RPBE single point on a slab in our DFT code, with a search for lower electronic states, 2 runs (84 to 87 atoms): 46 to 61 s each on 16 vCPUs (AMD EPYC, Intel Xeon).", "rev-vdW-DF2 force constants of an adsorbate by finite differences in our DFT code (87 atoms): 365 s on 16 vCPUs (Intel Xeon)."]}